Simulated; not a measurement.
{"material": "amorphous Al₀.₇Si₀.₃O₁.₆₅ on 4H-SiC", "family": "amorphous insulators on GaN and silicon carbide", "design": {"channel": "4H-SiC", "host": "Al", "guest": "Si", "share": 0.3, "nitrogen": 0}, "what": "one periodic stack of amorphous Al₀.₇Si₀.₃O₁.₆₅ and 4H-SiC(0001), with two interfaces", "formula": "Al30C120H24O83Si133", "method": "Quenched from the melt with the learned potential PET-MAD, and partly relaxed in r²SCAN with the channel's inner planes held. The barriers use this stack's line-up, HSE06 edges for the channel, and dielectric-dependent PBE0 edges for the vibrating glass. The channel is two mirrored halves, whose backs are capped with hydrogen and face each other across a gap.", "check_against_measurements": {"summary": "Barriers for holes were compared with 18 photoemission values from three groups, mostly of simple oxides on GaN. A change of insulator within one group's values was 0.63 eV off, against 1.03 eV for predicting no change, but among the metal oxides alone it was hardly better than predicting no change. Barriers for electrons failed the same check (1.6 eV off, no better than no change), and oxynitrides, the interface's own dipole and the other properties are unchecked.", "properties": {"barrier for holes": {"bar": "missed, with an error in a change of 0.63 eV, where 0.5 was allowed and predicting no change gives 1.03", "least_change_taken_as_resolved": "0.65 eV"}}, "failed": {"barrier for electrons": "an error in a change of 1.63 eV, against a bar of 0.50 and 1.60 for predicting no change"}}, "caveats": ["The hybrid's gaps of these glasses can miss those of real films by about 2 eV either way. Silica's is 9.9 eV against a measured 8.9 (Afanas'ev and Stesmans, 2000), and MgO's barriers on GaN are 2.3 eV for holes and 0.1 for electrons, against a measured 1.2 and 2.8 (Supardan and colleagues, 2019)."], "caution": "Some of these results are doubtful; see the notes after them.", "against_photoemission": "This very pair wasn't compared. In the check's Al₂O₃ on 4H-SiC, the insulator's conduction edge over the channel's valence edge is 0.82 eV below one group's measured value, and the barrier for holes is 0.71 eV above one group's measured value. This design may miss by another amount.", "quench_ps": 13.8, "barriers_ev": {"electrons": 0.805, "holes": 3.922}, "r2scan_gap_at_one_k_point_ev": 2.584, "largest_force_left_ev_angstrom": 0.041, "structure_from_learned_potential": {"lattice_angstrom": [[9.228, 5.328, 0.0], [-9.228, 5.328, 0.0], [0.0, 0.0, 45.648]], "sites_fractional": [["Si", 0.9986, 0.5015, 0.6007], ["Si", 0.1666, 0.8369, 0.6], ["Si", 0.9965, 0.9996, 0.6019], ["Si", 0.1733, 0.3405, 0.6022], ["Si", 0.334, 0.6686, 0.6], ["Si", 0.3316, 0.1673, 0.6009], ["Si", 0.5016, 0.5046, 0.5991], ["Si", 0.667, 0.8364, 0.5989], ["Si", 0.5007, 0.0002, 0.5989], ["Si", 0.6584, 0.3288, 0.6006], ["Si", 0.8302, 0.6693, 0.6012], ["Si", 0.8371, 0.1781, 0.6031], ["C", 0.1663, 0.6681, 0.5873], ["C", 0.3344, 0.0019, 0.5861], ["C", 0.1645, 0.1679, 0.5882], ["C", 0.3346, 0.5039, 0.586], ["C", 0.4987, 0.8341, 0.5858], ["C", 0.4967, 0.3353, 0.5861], ["C", 0.6671, 0.6703, 0.5854], ["C", 0.834, 0.0072, 0.588], ["C", 0.6684, 0.1673, 0.5866], ["C", 0.8299, 0.4997, 0.5878], ["C", 0.9989, 0.8349, 0.5869], ["C", 0.0035, 0.337, 0.5875], ["Si", 0.1664, 0.6666, 0.5455], ["Si", 0.3335, 0.0005, 0.5451], ["Si", 0.166, 0.1669, 0.5461], ["Si", 0.3332, 0.5004, 0.545], ["Si", 0.4995, 0.8332, 0.5447], ["Si", 0.4993, 0.3336, 0.5452], ["Si", 0.6669, 0.6671, 0.5448], ["Si", 0.8339, 0.0023, 0.5459], ["Si", 0.6676, 0.1667, 0.5454], ["Si", 0.8324, 0.4998, 0.5459], ["Si", 0.9996, 0.8338, 0.5455], ["Si", 0.0004, 0.3334, 0.5459], ["C", 0.1667, 0.5, 0.5315], ["C", 0.3333, 0.8333, 0.5315], ["C", 0.1667, 1.0, 0.5315], ["C", 0.3333, 0.3333, 0.5315], ["C", 0.5, 0.6667, 0.5315], ["C", 0.5, 0.1667, 0.5315], ["C", 0.6667, 0.5, 0.5315], ["C", 0.8333, 0.8333, 0.5315], ["C", 0.6667, 1.0, 0.5315], ["C", 0.8333, 0.3333, 0.5315], ["C", 0.0, 0.6667, 0.5315], ["C", 0.0, 0.1667, 0.5315], ["Si", 0.1667, 0.5, 0.49], ["Si", 0.3333, 0.8333, 0.49], ["Si", 0.1667, 1.0, 0.49], ["Si", 0.3333, 0.3333, 0.49], ["Si", 0.5, 0.6667, 0.49], ["Si", 0.5, 0.1667, 0.49], ["Si", 0.6667, 0.5, 0.49], ["Si", 0.8333, 0.8333, 0.49], ["Si", 0.6667, 1.0, 0.49], ["Si", 0.8333, 0.3333, 0.49], ["Si", 0.0, 0.6667, 0.49], ["Si", 0.0, 0.1667, 0.49], ["C", 0.1667, 0.6667, 0.4762], ["C", 0.3333, 0.0, 0.4762], ["C", 0.1667, 0.1667, 0.4762], ["C", 0.3333, 0.5, 0.4762], ["C", 0.5, 0.8333, 0.4762], ["C", 0.5, 0.3333, 0.4762], ["C", 0.6667, 0.6667, 0.4762], ["C", 0.8333, 0.0, 0.4762], ["C", 0.6667, 0.1667, 0.4762], ["C", 0.8333, 0.5, 0.4762], ["C", 0.0, 0.8333, 0.4762], ["C", 0.0, 0.3333, 0.4762], ["Si", 0.1667, 0.6667, 0.4349], ["Si", 0.3333, 0.0, 0.4349], ["Si", 0.1667, 0.1667, 0.4349], ["Si", 0.3333, 0.5, 0.4349], ["Si", 0.5, 0.8333, 0.4349], ["Si", 0.5, 0.3333, 0.4349], ["Si", 0.6667, 0.6667, 0.4349], ["Si", 0.8333, 0.0, 0.4349], ["Si", 0.6667, 0.1667, 0.4349], ["Si", 0.8333, 0.5, 0.4349], ["Si", 0.0, 0.8333, 0.4349], ["Si", 0.0, 0.3333, 0.4349], ["C", 1.0, 0.5, 0.4212], ["C", 0.1667, 0.8333, 0.4212], ["C", 0.0, 0.0, 0.4212], ["C", 0.1667, 0.3333, 0.4212], ["C", 0.3333, 0.6667, 0.4212], ["C", 0.3333, 0.1667, 0.4212], ["C", 0.5, 0.5, 0.4212], ["C", 0.6667, 0.8333, 0.4212], ["C", 0.5, 1.0, 0.4212], ["C", 0.6667, 0.3333, 0.4212], ["C", 0.8333, 0.6667, 0.4212], ["C", 0.8333, 0.1667, 0.4212], ["Si", 1.0, 0.5, 0.3797], ["Si", 0.1667, 0.8333, 0.3797], ["Si", 0.0, 0.0, 0.3797], ["Si", 0.1667, 0.3333, 0.3797], ["Si", 0.3333, 0.6667, 0.3797], ["Si", 0.3333, 0.1667, 0.3797], ["Si", 0.5, 0.5, 0.3797], ["Si", 0.6667, 0.8333, 0.3797], ["Si", 0.5, 1.0, 0.3797], ["Si", 0.6667, 0.3333, 0.3797], ["Si", 0.8333, 0.6667, 0.3797], ["Si", 0.8333, 0.1667, 0.3797], ["C", 0.1667, 0.6667, 0.3659], ["C", 0.3333, 0.0, 0.3659], ["C", 0.1667, 0.1667, 0.3659], ["C", 0.3333, 0.5, 0.3659], ["C", 0.5, 0.8333, 0.3659], ["C", 0.5, 0.3333, 0.3659], ["C", 0.6667, 0.6667, 0.3659], ["C", 0.8333, 0.0, 0.3659], ["C", 0.6667, 0.1667, 0.3659], ["C", 0.8333, 0.5, 0.3659], ["C", 0.0, 0.8333, 0.3659], ["C", 0.0, 0.3333, 0.3659], ["H", 0.1667, 0.6667, 0.3425], ["H", 0.3333, 0.0, 0.3425], ["H", 0.1667, 0.1667, 0.3425], ["H", 0.3333, 0.5, 0.3425], ["H", 0.5, 0.8333, 0.3425], ["H", 0.5, 0.3333, 0.3425], ["H", 0.6667, 0.6667, 0.3425], ["H", 0.8333, 0.0, 0.3425], ["H", 0.6667, 0.1667, 0.3425], ["H", 0.8333, 0.5, 0.3425], ["H", 0.0, 0.8333, 0.3425], ["H", 0.0, 0.3333, 0.3425], ["Si", 0.9983, 0.4967, 0.0015], ["Si", 0.161, 0.8284, 0.9981], ["Si", 0.0025, 0.0128, 0.9981], ["Si", 0.1701, 0.3386, 0.0013], ["Si", 0.3321, 0.6685, 0.0004], ["Si", 0.3374, 0.1649, 0.9985], ["Si", 0.507, 0.5072, 0.9996], ["Si", 0.6674, 0.8386, 0.9996], ["Si", 0.4993, 0.0008, 0.9995], ["Si", 0.6662, 0.3349, 0.0021], ["Si", 0.8346, 0.668, 0.0], ["Si", 0.8307, 0.1705, 0.0007], ["C", 0.1641, 0.6656, 0.0139], ["C", 0.3303, 0.996, 0.0128], ["C", 0.1716, 0.1703, 0.0129], ["C", 0.3376, 0.5037, 0.0135], ["C", 0.5003, 0.8355, 0.0137], ["C", 0.4995, 0.3359, 0.0133], ["C", 0.6706, 0.6728, 0.0137], ["C", 0.8339, 0.0043, 0.013], ["C", 0.6643, 0.1675, 0.0148], ["C", 0.8335, 0.5014, 0.0149], ["C", 0.9997, 0.8401, 0.0118], ["C", 0.0004, 0.3328, 0.0147], ["Si", 0.1664, 0.6669, 0.0551], ["Si", 0.3325, 0.9988, 0.0545], ["Si", 0.1677, 0.1667, 0.0548], ["Si", 0.3344, 0.5007, 0.0551], ["Si", 0.5, 0.8339, 0.055], ["Si", 0.4994, 0.3337, 0.055], ["Si", 0.6675, 0.668, 0.055], ["Si", 0.8335, 0.0004, 0.0548], ["Si", 0.6661, 0.1665, 0.0556], ["Si", 0.8334, 0.5003, 0.0557], ["Si", 0.0001, 0.8352, 0.0543], ["Si", 0.9999, 0.3332, 0.0557], ["C", 0.1667, 0.5, 0.0688], ["C", 0.3333, 0.8333, 0.0688], ["C", 0.1667, 1.0, 0.0688], ["C", 0.3333, 0.3333, 0.0688], ["C", 0.5, 0.6667, 0.0688], ["C", 0.5, 0.1667, 0.0688], ["C", 0.6667, 0.5, 0.0688], ["C", 0.8333, 0.8333, 0.0688], ["C", 0.6667, 1.0, 0.0688], ["C", 0.8333, 0.3333, 0.0688], ["C", 0.0, 0.6667, 0.0688], ["C", 0.0, 0.1667, 0.0688], ["Si", 0.1667, 0.5, 0.1103], ["Si", 0.3333, 0.8333, 0.1103], ["Si", 0.1667, 1.0, 0.1103], ["Si", 0.3333, 0.3333, 0.1103], ["Si", 0.5, 0.6667, 0.1103], ["Si", 0.5, 0.1667, 0.1103], ["Si", 0.6667, 0.5, 0.1103], ["Si", 0.8333, 0.8333, 0.1103], ["Si", 0.6667, 1.0, 0.1103], ["Si", 0.8333, 0.3333, 0.1103], ["Si", 0.0, 0.6667, 0.1103], ["Si", 0.0, 0.1667, 0.1103], ["C", 0.1667, 0.6667, 0.1241], ["C", 0.3333, 0.0, 0.1241], ["C", 0.1667, 0.1667, 0.1241], ["C", 0.3333, 0.5, 0.1241], ["C", 0.5, 0.8333, 0.1241], ["C", 0.5, 0.3333, 0.1241], ["C", 0.6667, 0.6667, 0.1241], ["C", 0.8333, 0.0, 0.1241], ["C", 0.6667, 0.1667, 0.1241], ["C", 0.8333, 0.5, 0.1241], ["C", 0.0, 0.8333, 0.1241], ["C", 0.0, 0.3333, 0.1241], ["Si", 0.1667, 0.6667, 0.1655], ["Si", 0.3333, 0.0, 0.1655], ["Si", 0.1667, 0.1667, 0.1655], ["Si", 0.3333, 0.5, 0.1655], ["Si", 0.5, 0.8333, 0.1655], ["Si", 0.5, 0.3333, 0.1655], ["Si", 0.6667, 0.6667, 0.1655], ["Si", 0.8333, 0.0, 0.1655], ["Si", 0.6667, 0.1667, 0.1655], ["Si", 0.8333, 0.5, 0.1655], ["Si", 0.0, 0.8333, 0.1655], ["Si", 0.0, 0.3333, 0.1655], ["C", 1.0, 0.5, 0.1791], ["C", 0.1667, 0.8333, 0.1791], ["C", 0.0, 0.0, 0.1791], ["C", 0.1667, 0.3333, 0.1791], ["C", 0.3333, 0.6667, 0.1791], ["C", 0.3333, 0.1667, 0.1791], ["C", 0.5, 0.5, 0.1791], ["C", 0.6667, 0.8333, 0.1791], ["C", 0.5, 1.0, 0.1791], ["C", 0.6667, 0.3333, 0.1791], ["C", 0.8333, 0.6667, 0.1791], ["C", 0.8333, 0.1667, 0.1791], ["Si", 1.0, 0.5, 0.2206], ["Si", 0.1667, 0.8333, 0.2206], ["Si", 0.0, 0.0, 0.2206], ["Si", 0.1667, 0.3333, 0.2206], ["Si", 0.3333, 0.6667, 0.2206], ["Si", 0.3333, 0.1667, 0.2206], ["Si", 0.5, 0.5, 0.2206], ["Si", 0.6667, 0.8333, 0.2206], ["Si", 0.5, 1.0, 0.2206], ["Si", 0.6667, 0.3333, 0.2206], ["Si", 0.8333, 0.6667, 0.2206], ["Si", 0.8333, 0.1667, 0.2206], ["C", 0.1667, 0.6667, 0.2345], ["C", 0.3333, 0.0, 0.2345], ["C", 0.1667, 0.1667, 0.2345], ["C", 0.3333, 0.5, 0.2345], ["C", 0.5, 0.8333, 0.2345], ["C", 0.5, 0.3333, 0.2345], ["C", 0.6667, 0.6667, 0.2345], ["C", 0.8333, 0.0, 0.2345], ["C", 0.6667, 0.1667, 0.2345], ["C", 0.8333, 0.5, 0.2345], ["C", 0.0, 0.8333, 0.2345], ["C", 0.0, 0.3333, 0.2345], ["H", 0.1667, 0.6667, 0.2579], ["H", 0.3333, 0.0, 0.2579], ["H", 0.1667, 0.1667, 0.2579], ["H", 0.3333, 0.5, 0.2579], ["H", 0.5, 0.8333, 0.2579], ["H", 0.5, 0.3333, 0.2579], ["H", 0.6667, 0.6667, 0.2579], ["H", 0.8333, 0.0, 0.2579], ["H", 0.6667, 0.1667, 0.2579], ["H", 0.8333, 0.5, 0.2579], ["H", 0.0, 0.8333, 0.2579], ["H", 0.0, 0.3333, 0.2579], ["O", 0.1687, 0.8409, 0.6352], ["O", 0.0172, 0.385, 0.6883], ["O", 0.7947, 0.8147, 0.8635], ["O", 0.7829, 0.9952, 0.9075], ["O", 0.1646, 0.094, 0.7701], ["Si", 0.8334, 0.3776, 0.8587], ["O", 0.4557, 0.0306, 0.7364], ["Al", 0.8198, 0.8351, 0.9003], ["O", 0.7657, 0.2441, 0.7601], ["O", 0.842, 0.0366, 0.7654], ["O", 0.1361, 0.6002, 0.8177], ["O", 0.4387, 0.0145, 0.8529], ["Al", 0.7269, 0.4877, 0.823], ["Al", 0.6845, 0.5132, 0.9377], ["O", 0.6964, 0.454, 0.7845], ["O", 0.1634, 0.3429, 0.9653], ["O", 0.2471, 0.6039, 0.8693], ["Al", 0.0774, 0.7936, 0.8264], ["O", 0.0327, 0.3347, 0.7909], ["O", 0.1381, 0.6875, 0.6811], ["O", 0.5201, 0.6791, 0.6768], ["O", 0.2122, 0.055, 0.8737], ["Si", 0.9592, 0.9594, 0.6724], ["O", 0.9952, 0.8853, 0.9134], ["O", 0.2964, 0.4709, 0.8262], ["O", 0.5226, 0.4378, 0.8199], ["O", 0.9807, 0.4817, 0.9654], ["O", 0.3541, 0.1557, 0.9632], ["O", 0.2526, 0.9138, 0.8083], ["O", 0.659, 0.1685, 0.9237], ["Al", 0.6777, 0.8984, 0.776], ["Al", 0.1079, 0.089, 0.8486], ["Al", 0.4286, 0.9258, 0.8188], ["O", 0.0491, 0.8822, 0.683], ["Al", 0.5747, 0.1225, 0.7666], ["O", 0.9947, 0.495, 0.6365], ["O", 0.0105, 0.1127, 0.6871], ["Al", 0.5083, 0.3749, 0.7822], ["Si", 0.3698, 0.3782, 0.8376], ["O", 0.8662, 0.398, 0.8223], ["Si", 0.0796, 0.21, 0.943], ["O", 0.2625, 0.2065, 0.8254], ["Al", 0.6693, 0.6599, 0.658], ["O", 0.8237, 0.1801, 0.965], ["Al", 0.9335, 0.216, 0.7625], ["O", 0.3339, 0.0045, 0.9108], ["Al", 0.637, 0.8149, 0.703], ["O", 0.9797, 0.9881, 0.6373], ["O", 0.1508, 0.6584, 0.9162], ["Si", 0.127, 0.6415, 0.881], ["Al", 0.2713, 0.0849, 0.7968], ["O", 0.3659, 0.37, 0.7641], ["Al", 0.4433, 0.8611, 0.7243], ["O", 0.6937, 0.3951, 0.8569], ["Al", 0.5103, 0.836, 0.6541], ["Si", 0.6665, 0.399, 0.6936], ["O", 0.7919, 0.8429, 0.6838], ["Al", 0.5527, 0.6828, 0.9393], ["O", 0.4621, 0.1846, 0.7853], ["O", 0.6647, 0.332, 0.9656], ["O", 0.8837, 0.6689, 0.8237], ["O", 0.5472, 0.9128, 0.6904], ["Al", 0.1702, 0.0244, 0.9145], ["O", 0.6615, 0.8469, 0.9633], ["O", 0.9706, 0.5301, 0.7705], ["O", 0.8498, 0.214, 0.6398], ["Si", 0.8941, 0.1495, 0.8906], ["Al", 0.9913, 0.637, 0.9452], ["O", 0.3236, 0.9767, 0.6815], ["Al", 0.5055, 0.1793, 0.9405], ["O", 0.0986, 0.2689, 0.7376], ["O", 0.0018, 0.1361, 0.8679], ["O", 0.2831, 0.1888, 0.7191], ["O", 0.6496, 0.5307, 0.684], ["O", 0.3303, 0.6646, 0.9653], ["Al", 0.634, 0.989, 0.9367], ["O", 0.2037, 0.3703, 0.6372], ["O", 0.3528, 0.6761, 0.637], ["Si", 0.9087, 0.3644, 0.6598], ["O", 0.4982, 0.9897, 0.6361], ["Al", 0.477, 0.1414, 0.6525], ["O", 0.2058, 0.2069, 0.9216], ["O", 0.3786, 0.5375, 0.921], ["O", 0.8369, 0.6465, 0.9643], ["O", 0.3357, 0.1541, 0.636], ["O", 0.6833, 0.4051, 0.7288], ["Si", 0.0052, 0.4635, 0.7989], ["Al", 0.1118, 0.2894, 0.6967], ["Si", 0.1648, 0.8405, 0.6704], ["O", 0.9692, 0.5243, 0.8719], ["O", 0.0297, 0.9358, 0.8259], ["O", 0.5241, 0.2327, 0.6877], ["O", 0.6548, 0.8322, 0.6346], ["Al", 0.8112, 0.323, 0.9437], ["O", 0.5889, 0.8332, 0.7401], ["Al", 0.1856, 0.5772, 0.6996], ["O", 0.8277, 0.2374, 0.8732], ["Si", 0.2287, 0.232, 0.7484], ["O", 0.5105, 0.013, 0.9636], ["O", 0.1678, 0.8008, 0.8648], ["Si", 0.3116, 0.9777, 0.8752], ["Al", 0.381, 0.1054, 0.71], ["O", 0.2901, 0.6969, 0.7268], ["O", 0.3719, 0.3718, 0.8719], ["O", 0.9878, 0.2511, 0.9192], ["Al", 0.8277, 0.8106, 0.8274], ["O", 0.6272, 0.2906, 0.6347], ["O", 0.1325, 0.7959, 0.9631], ["Al", 0.3194, 0.6671, 0.9277], ["O", 0.69, 0.6727, 0.919], ["O", 0.505, 0.5212, 0.6351], ["Al", 0.7957, 0.4255, 0.7571], ["O", 0.2696, 0.4658, 0.6911], ["Si", 0.2815, 0.6087, 0.834], ["Al", 0.3797, 0.3783, 0.9097], ["O", 0.5611, 0.9834, 0.79], ["O", 0.7963, 0.3866, 0.6789], ["O", 0.4988, 0.8122, 0.9215], ["O", 0.4126, 0.761, 0.8258], ["O", 0.8371, 0.4899, 0.9245], ["O", 0.5406, 0.5349, 0.9641], ["O", 0.5216, 0.3496, 0.9223], ["Al", 0.3586, 0.5183, 0.6562], ["O", 0.8131, 0.6762, 0.636], ["O", 0.0117, 0.0581, 0.9621], ["O", 0.7058, 0.7969, 0.8016]]}, "structure_after_r2scan": {"lattice_angstrom": [[9.228, 5.328, 0.0], [-9.228, 5.328, 0.0], [0.0, 0.0, 45.648]], "sites_fractional": [["Si", 0.9973, 0.4984, 0.6006], ["Si", 0.166, 0.8338, 0.5999], ["Si", 0.9965, 0.9968, 0.6017], ["Si", 0.1727, 0.338, 0.6019], ["Si", 0.3335, 0.6661, 0.5998], ["Si", 0.3315, 0.1649, 0.6008], ["Si", 0.5014, 0.5015, 0.5986], ["Si", 0.6668, 0.8341, 0.599], ["Si", 0.5005, 0.9983, 0.5986], ["Si", 0.6597, 0.3278, 0.6002], ["Si", 0.8299, 0.6668, 0.6008], ["Si", 0.837, 0.1746, 0.6025], ["C", 0.1656, 0.6655, 0.5875], ["C", 0.3337, 0.9994, 0.5862], ["C", 0.1643, 0.1657, 0.5884], ["C", 0.3346, 0.5019, 0.5859], ["C", 0.4985, 0.8323, 0.5859], ["C", 0.497, 0.333, 0.5861], ["C", 0.6668, 0.6683, 0.5854], ["C", 0.8339, 0.0043, 0.588], ["C", 0.6684, 0.1655, 0.5865], ["C", 0.8301, 0.4982, 0.5876], ["C", 0.999, 0.8328, 0.5869], ["C", 0.0033, 0.3349, 0.5874], ["Si", 0.1663, 0.666, 0.5455], ["Si", 0.3333, 0.0, 0.5451], ["Si", 0.166, 0.1664, 0.5461], ["Si", 0.3333, 0.5002, 0.545], ["Si", 0.4994, 0.8329, 0.5447], ["Si", 0.4993, 0.3332, 0.5451], ["Si", 0.6668, 0.6668, 0.5448], ["Si", 0.8338, 0.0016, 0.5458], ["Si", 0.6676, 0.1664, 0.5453], ["Si", 0.8324, 0.4995, 0.5458], ["Si", 0.9997, 0.8333, 0.5455], ["Si", 0.0005, 0.333, 0.5458], ["C", 0.1667, 0.5, 0.5315], ["C", 0.3333, 0.8333, 0.5315], ["C", 0.1667, 1.0, 0.5315], ["C", 0.3333, 0.3333, 0.5315], ["C", 0.5, 0.6667, 0.5315], ["C", 0.5, 0.1667, 0.5315], ["C", 0.6667, 0.5, 0.5315], ["C", 0.8333, 0.8333, 0.5315], ["C", 0.6667, 1.0, 0.5315], ["C", 0.8333, 0.3333, 0.5315], ["C", 0.0, 0.6667, 0.5315], ["C", 0.0, 0.1667, 0.5315], ["Si", 0.1667, 0.5, 0.49], ["Si", 0.3333, 0.8333, 0.49], ["Si", 0.1667, 1.0, 0.49], ["Si", 0.3333, 0.3333, 0.49], ["Si", 0.5, 0.6667, 0.49], ["Si", 0.5, 0.1667, 0.49], ["Si", 0.6667, 0.5, 0.49], ["Si", 0.8333, 0.8333, 0.49], ["Si", 0.6667, 1.0, 0.49], ["Si", 0.8333, 0.3333, 0.49], ["Si", 0.0, 0.6667, 0.49], ["Si", 0.0, 0.1667, 0.49], ["C", 0.1667, 0.6667, 0.4762], ["C", 0.3333, 0.0, 0.4762], ["C", 0.1667, 0.1667, 0.4762], ["C", 0.3333, 0.5, 0.4762], ["C", 0.5, 0.8333, 0.4762], ["C", 0.5, 0.3333, 0.4762], ["C", 0.6667, 0.6667, 0.4762], ["C", 0.8333, 0.0, 0.4762], ["C", 0.6667, 0.1667, 0.4762], ["C", 0.8333, 0.5, 0.4762], ["C", 0.0, 0.8333, 0.4762], ["C", 0.0, 0.3333, 0.4762], ["Si", 0.1667, 0.6667, 0.4349], ["Si", 0.3333, 0.0, 0.4349], ["Si", 0.1667, 0.1667, 0.4349], ["Si", 0.3333, 0.5, 0.4349], ["Si", 0.5, 0.8333, 0.4349], ["Si", 0.5, 0.3333, 0.4349], ["Si", 0.6667, 0.6667, 0.4349], ["Si", 0.8333, 0.0, 0.4349], ["Si", 0.6667, 0.1667, 0.4349], ["Si", 0.8333, 0.5, 0.4349], ["Si", 0.0, 0.8333, 0.4349], ["Si", 0.0, 0.3333, 0.4349], ["C", 1.0, 0.5, 0.4212], ["C", 0.1667, 0.8333, 0.4212], ["C", 0.0, 0.0, 0.4212], ["C", 0.1667, 0.3333, 0.4212], ["C", 0.3333, 0.6667, 0.4212], ["C", 0.3333, 0.1667, 0.4212], ["C", 0.5, 0.5, 0.4212], ["C", 0.6667, 0.8333, 0.4212], ["C", 0.5, 1.0, 0.4212], ["C", 0.6667, 0.3333, 0.4212], ["C", 0.8333, 0.6667, 0.4212], ["C", 0.8333, 0.1667, 0.4212], ["Si", 1.0, 0.5, 0.3797], ["Si", 0.1667, 0.8333, 0.3797], ["Si", 0.0, 0.0, 0.3797], ["Si", 0.1667, 0.3333, 0.3797], ["Si", 0.3333, 0.6667, 0.3797], ["Si", 0.3333, 0.1667, 0.3797], ["Si", 0.5, 0.5, 0.3797], ["Si", 0.6667, 0.8333, 0.3797], ["Si", 0.5, 1.0, 0.3797], ["Si", 0.6667, 0.3333, 0.3797], ["Si", 0.8333, 0.6667, 0.3797], ["Si", 0.8333, 0.1667, 0.3797], ["C", 0.1667, 0.6667, 0.3659], ["C", 0.3333, 0.0, 0.3659], ["C", 0.1667, 0.1667, 0.3659], ["C", 0.3333, 0.5, 0.3659], ["C", 0.5, 0.8333, 0.3659], ["C", 0.5, 0.3333, 0.3659], ["C", 0.6667, 0.6667, 0.3659], ["C", 0.8333, 0.0, 0.3659], ["C", 0.6667, 0.1667, 0.3659], ["C", 0.8333, 0.5, 0.3659], ["C", 0.0, 0.8333, 0.3659], ["C", 0.0, 0.3333, 0.3659], ["H", 0.1667, 0.6667, 0.3425], ["H", 0.3333, 0.0, 0.3425], ["H", 0.1667, 0.1667, 0.3425], ["H", 0.3333, 0.5, 0.3425], ["H", 0.5, 0.8333, 0.3425], ["H", 0.5, 0.3333, 0.3425], ["H", 0.6667, 0.6667, 0.3425], ["H", 0.8333, 0.0, 0.3425], ["H", 0.6667, 0.1667, 0.3425], ["H", 0.8333, 0.5, 0.3425], ["H", 0.0, 0.8333, 0.3425], ["H", 0.0, 0.3333, 0.3425], ["Si", 0.9985, 0.4949, 0.0015], ["Si", 0.1608, 0.8264, 0.9979], ["Si", 0.0018, 0.0085, 0.9985], ["Si", 0.1692, 0.3351, 0.0011], ["Si", 0.332, 0.6657, 0.0003], ["Si", 0.3368, 0.1622, 0.9986], ["Si", 0.5062, 0.5043, 0.9998], ["Si", 0.6668, 0.8361, 0.9996], ["Si", 0.499, 0.9984, 0.9999], ["Si", 0.6663, 0.3328, 0.0025], ["Si", 0.8337, 0.6653, 0.0001], ["Si", 0.8314, 0.1685, 0.0007], ["C", 0.1646, 0.6641, 0.0137], ["C", 0.3298, 0.9938, 0.0128], ["C", 0.171, 0.1677, 0.0129], ["C", 0.3366, 0.5008, 0.0134], ["C", 0.4998, 0.833, 0.0137], ["C", 0.4993, 0.3337, 0.0134], ["C", 0.6699, 0.6706, 0.0136], ["C", 0.8336, 0.0019, 0.0129], ["C", 0.6646, 0.1656, 0.0148], ["C", 0.8337, 0.4995, 0.0149], ["C", 0.9993, 0.8373, 0.0118], ["C", 0.0009, 0.3314, 0.0146], ["Si", 0.1664, 0.6665, 0.055], ["Si", 0.3321, 0.9981, 0.0545], ["Si", 0.1677, 0.1664, 0.0547], ["Si", 0.3341, 0.5, 0.055], ["Si", 0.4998, 0.8334, 0.055], ["Si", 0.4992, 0.3333, 0.055], ["Si", 0.6675, 0.6677, 0.0551], ["Si", 0.8333, 0.0, 0.0548], ["Si", 0.6661, 0.1661, 0.0556], ["Si", 0.8334, 0.5, 0.0557], ["Si", 1.0, 0.8347, 0.0543], ["Si", 1.0, 0.333, 0.0556], ["C", 0.1667, 0.5, 0.0688], ["C", 0.3333, 0.8333, 0.0688], ["C", 0.1667, 1.0, 0.0688], ["C", 0.3333, 0.3333, 0.0688], ["C", 0.5, 0.6667, 0.0688], ["C", 0.5, 0.1667, 0.0688], ["C", 0.6667, 0.5, 0.0688], ["C", 0.8333, 0.8333, 0.0688], ["C", 0.6667, 1.0, 0.0688], ["C", 0.8333, 0.3333, 0.0688], ["C", 0.0, 0.6667, 0.0688], ["C", 0.0, 0.1667, 0.0688], ["Si", 0.1667, 0.5, 0.1103], ["Si", 0.3333, 0.8333, 0.1103], ["Si", 0.1667, 1.0, 0.1103], ["Si", 0.3333, 0.3333, 0.1103], ["Si", 0.5, 0.6667, 0.1103], ["Si", 0.5, 0.1667, 0.1103], ["Si", 0.6667, 0.5, 0.1103], ["Si", 0.8333, 0.8333, 0.1103], ["Si", 0.6667, 1.0, 0.1103], ["Si", 0.8333, 0.3333, 0.1103], ["Si", 0.0, 0.6667, 0.1103], ["Si", 0.0, 0.1667, 0.1103], ["C", 0.1667, 0.6667, 0.1241], ["C", 0.3333, 0.0, 0.1241], ["C", 0.1667, 0.1667, 0.1241], ["C", 0.3333, 0.5, 0.1241], ["C", 0.5, 0.8333, 0.1241], ["C", 0.5, 0.3333, 0.1241], ["C", 0.6667, 0.6667, 0.1241], ["C", 0.8333, 0.0, 0.1241], ["C", 0.6667, 0.1667, 0.1241], ["C", 0.8333, 0.5, 0.1241], ["C", 0.0, 0.8333, 0.1241], ["C", 0.0, 0.3333, 0.1241], ["Si", 0.1667, 0.6667, 0.1655], ["Si", 0.3333, 0.0, 0.1655], ["Si", 0.1667, 0.1667, 0.1655], ["Si", 0.3333, 0.5, 0.1655], ["Si", 0.5, 0.8333, 0.1655], ["Si", 0.5, 0.3333, 0.1655], ["Si", 0.6667, 0.6667, 0.1655], ["Si", 0.8333, 0.0, 0.1655], ["Si", 0.6667, 0.1667, 0.1655], ["Si", 0.8333, 0.5, 0.1655], ["Si", 0.0, 0.8333, 0.1655], ["Si", 0.0, 0.3333, 0.1655], ["C", 1.0, 0.5, 0.1791], ["C", 0.1667, 0.8333, 0.1791], ["C", 0.0, 0.0, 0.1791], ["C", 0.1667, 0.3333, 0.1791], ["C", 0.3333, 0.6667, 0.1791], ["C", 0.3333, 0.1667, 0.1791], ["C", 0.5, 0.5, 0.1791], ["C", 0.6667, 0.8333, 0.1791], ["C", 0.5, 1.0, 0.1791], ["C", 0.6667, 0.3333, 0.1791], ["C", 0.8333, 0.6667, 0.1791], ["C", 0.8333, 0.1667, 0.1791], ["Si", 1.0, 0.5, 0.2206], ["Si", 0.1667, 0.8333, 0.2206], ["Si", 0.0, 0.0, 0.2206], ["Si", 0.1667, 0.3333, 0.2206], ["Si", 0.3333, 0.6667, 0.2206], ["Si", 0.3333, 0.1667, 0.2206], ["Si", 0.5, 0.5, 0.2206], ["Si", 0.6667, 0.8333, 0.2206], ["Si", 0.5, 1.0, 0.2206], ["Si", 0.6667, 0.3333, 0.2206], ["Si", 0.8333, 0.6667, 0.2206], ["Si", 0.8333, 0.1667, 0.2206], ["C", 0.1667, 0.6667, 0.2345], ["C", 0.3333, 0.0, 0.2345], ["C", 0.1667, 0.1667, 0.2345], ["C", 0.3333, 0.5, 0.2345], ["C", 0.5, 0.8333, 0.2345], ["C", 0.5, 0.3333, 0.2345], ["C", 0.6667, 0.6667, 0.2345], ["C", 0.8333, 0.0, 0.2345], ["C", 0.6667, 0.1667, 0.2345], ["C", 0.8333, 0.5, 0.2345], ["C", 0.0, 0.8333, 0.2345], ["C", 0.0, 0.3333, 0.2345], ["H", 0.1667, 0.6667, 0.2579], ["H", 0.3333, 0.0, 0.2579], ["H", 0.1667, 0.1667, 0.2579], ["H", 0.3333, 0.5, 0.2579], ["H", 0.5, 0.8333, 0.2579], ["H", 0.5, 0.3333, 0.2579], ["H", 0.6667, 0.6667, 0.2579], ["H", 0.8333, 0.0, 0.2579], ["H", 0.6667, 0.1667, 0.2579], ["H", 0.8333, 0.5, 0.2579], ["H", 0.0, 0.8333, 0.2579], ["H", 0.0, 0.3333, 0.2579], ["O", 0.1699, 0.8351, 0.6352], ["O", 0.0186, 0.3758, 0.6875], ["O", 0.7957, 0.8023, 0.8635], ["O", 0.7833, 0.9829, 0.9074], ["O", 0.1616, 0.0819, 0.7703], ["Si", 0.8315, 0.3606, 0.8588], ["O", 0.4551, 0.0175, 0.7362], ["Al", 0.819, 0.8234, 0.9004], ["O", 0.7623, 0.2274, 0.76], ["O", 0.8379, 0.0193, 0.7644], ["O", 0.134, 0.5785, 0.8176], ["O", 0.4329, 0.9936, 0.8529], ["Al", 0.7257, 0.4725, 0.8232], ["Al", 0.6827, 0.5071, 0.9383], ["O", 0.6951, 0.4382, 0.7848], ["O", 0.1633, 0.3344, 0.9649], ["O", 0.2453, 0.5891, 0.8692], ["Al", 0.0749, 0.7797, 0.8266], ["O", 0.0278, 0.3121, 0.7912], ["O", 0.1337, 0.6748, 0.6809], ["O", 0.5203, 0.6667, 0.6769], ["O", 0.2083, 0.0375, 0.8738], ["Si", 0.9578, 0.9495, 0.6719], ["O", 0.9934, 0.8691, 0.9135], ["O", 0.2962, 0.4538, 0.8266], ["O", 0.5219, 0.4209, 0.8203], ["O", 0.9806, 0.48, 0.9653], ["O", 0.3541, 0.1504, 0.9633], ["O", 0.2486, 0.8968, 0.8081], ["O", 0.6594, 0.1629, 0.9241], ["Al", 0.6745, 0.8813, 0.7755], ["Al", 0.1065, 0.0743, 0.8488], ["Al", 0.4246, 0.9073, 0.8186], ["O", 0.0438, 0.8681, 0.6824], ["Al", 0.5721, 0.1059, 0.7667], ["O", 0.989, 0.4877, 0.6365], ["O", 0.0136, 0.1025, 0.6873], ["Al", 0.5069, 0.3589, 0.7825], ["Si", 0.3693, 0.3612, 0.8381], ["O", 0.8644, 0.3807, 0.8224], ["Si", 0.0806, 0.1996, 0.9431], ["O", 0.2623, 0.1905, 0.8257], ["Al", 0.6674, 0.6481, 0.6578], ["O", 0.8257, 0.1782, 0.965], ["Al", 0.9319, 0.1987, 0.762], ["O", 0.3275, 0.983, 0.9108], ["Al", 0.6342, 0.8023, 0.7026], ["O", 0.9787, 0.9822, 0.6372], ["O", 0.1505, 0.6479, 0.916], ["Si", 0.1247, 0.6255, 0.881], ["Al", 0.2678, 0.0688, 0.7967], ["O", 0.3653, 0.3558, 0.7644], ["Al", 0.4396, 0.8473, 0.724], ["O", 0.693, 0.3798, 0.8569], ["Al", 0.5097, 0.8332, 0.6535], ["Si", 0.6662, 0.3871, 0.6938], ["O", 0.7907, 0.8351, 0.6836], ["Al", 0.5513, 0.6762, 0.9394], ["O", 0.4591, 0.1682, 0.7852], ["O", 0.6654, 0.3292, 0.9658], ["O", 0.8823, 0.6544, 0.8238], ["O", 0.5444, 0.9002, 0.6904], ["Al", 0.1693, 0.0082, 0.9155], ["O", 0.6595, 0.8423, 0.9631], ["O", 0.9687, 0.5096, 0.7705], ["O", 0.8495, 0.2065, 0.6394], ["Si", 0.8947, 0.1364, 0.8907], ["Al", 0.9885, 0.6346, 0.9453], ["O", 0.3188, 0.962, 0.6823], ["Al", 0.5101, 0.1772, 0.9421], ["O", 0.0982, 0.2567, 0.7373], ["O", 0.0014, 0.1243, 0.8675], ["O", 0.2843, 0.1762, 0.7195], ["O", 0.6536, 0.5207, 0.6839], ["O", 0.332, 0.6595, 0.9653], ["Al", 0.6304, 0.9808, 0.9372], ["O", 0.2031, 0.367, 0.637], ["O", 0.3536, 0.6722, 0.6371], ["Si", 0.9078, 0.3555, 0.6594], ["O", 0.4994, 0.9886, 0.6361], ["Al", 0.4816, 0.1422, 0.6515], ["O", 0.2047, 0.193, 0.9215], ["O", 0.3771, 0.5285, 0.9207], ["O", 0.8346, 0.6423, 0.9643], ["O", 0.3381, 0.1526, 0.636], ["O", 0.6798, 0.3915, 0.7292], ["Si", 0.003, 0.4431, 0.799], ["Al", 0.1122, 0.2799, 0.696], ["Si", 0.162, 0.8289, 0.6702], ["O", 0.968, 0.5058, 0.8721], ["O", 0.0283, 0.9222, 0.8257], ["O", 0.523, 0.2217, 0.6876], ["O", 0.6532, 0.8286, 0.6347], ["Al", 0.8119, 0.3198, 0.9441], ["O", 0.5849, 0.8179, 0.7397], ["Al", 0.1833, 0.5655, 0.6991], ["O", 0.8244, 0.2198, 0.8731], ["Si", 0.2276, 0.2192, 0.7485], ["O", 0.5106, 0.01, 0.9639], ["O", 0.1625, 0.783, 0.8645], ["Si", 0.3071, 0.9598, 0.8754], ["Al", 0.3808, 0.0925, 0.7098], ["O", 0.2864, 0.6836, 0.7266], ["O", 0.3703, 0.3546, 0.8724], ["O", 0.9901, 0.2391, 0.9188], ["Al", 0.8266, 0.7965, 0.8273], ["O", 0.6314, 0.2923, 0.6346], ["O", 0.1316, 0.794, 0.9627], ["Al", 0.318, 0.6582, 0.9278], ["O", 0.6869, 0.6639, 0.9189], ["O", 0.5047, 0.5148, 0.6349], ["Al", 0.7933, 0.4091, 0.7571], ["O", 0.2701, 0.4556, 0.691], ["Si", 0.2798, 0.591, 0.834], ["Al", 0.3777, 0.3675, 0.9103], ["O", 0.5578, 0.9665, 0.79], ["O", 0.7956, 0.371, 0.6801], ["O", 0.4968, 0.8044, 0.9212], ["O", 0.4098, 0.7429, 0.8252], ["O", 0.836, 0.4859, 0.9245], ["O", 0.5397, 0.5297, 0.9641], ["O", 0.5212, 0.3423, 0.9227], ["Al", 0.3587, 0.5125, 0.6558], ["O", 0.8119, 0.6713, 0.6357], ["O", 0.0107, 0.0485, 0.9621], ["O", 0.7062, 0.782, 0.8011]]}, "definitions": "The barrier for holes is the channel's valence edge less the insulator's, and that for electrons is the insulator's conduction edge less the channel's. By our own rule, the glass's valence edge passes over one filled level for every 20 anions, which in oxides usually puts it 0.2 to 0.7 eV under the highest, and with nitrogen can put it further. Its conduction edge passes over up to as many empty levels that are spread over fewer than ten atoms.", "notes_on_the_results": {"known_limit": "Against 12 measured cases on GaN and SiC, ten of this method's conduction edges were within about 0.8 eV, as often high as low. MgO's was about 3 eV too low, and that of an oxide of Al and Ti 1.5 eV too high. So a change in the barrier for electrons between insulators was no better than predicting none. "}, "run_times": ["r²SCAN and HSE06 on the channel's crystal (8 atoms): 8 s on 16 vCPUs (Intel Xeon).", "melt, quench and vibrations of the glass with PET-MAD, 6 runs (122 atoms): 1,939 to 2,261 s each on 4 vCPUs (AMD EPYC, Intel Xeon).", "r²SCAN relaxation of the glass in the DFT code, 6 runs (122 atoms): 97 to 336 s each on 16 vCPUs (AMD EPYC, Intel Xeon).", "levels of the glass in the DFT code, once with HSE06 and twice with dielectric-dependent PBE0, 6 runs (122 atoms): 254 to 381 s each on 16 vCPUs (Intel Xeon).", "melt and quench of the insulator on the channel with PET-MAD, 10 runs (294 atoms): 681 to 2,397 s each on 16 vCPUs (AMD EPYC, Intel Xeon).", "r²SCAN relaxation of the stack in the DFT code, 10 runs (390 atoms): 151 to 297 s each on 16 vCPUs (AMD EPYC, Intel Xeon)."]}